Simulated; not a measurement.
{"formula": "BiSbO4", "space_group": "P2_1/c", "property": "Bader charges", "method": {"name": "r²SCAN, with Bader's analysis of the density", "program": "our DFT code", "known_error": "In our tests on over 100 crystals, our DFT code's and VASP's mean charges of an element differed by 0.01 e in the median, and by about 0.3 e at most, in perchlorates, where our DFT code's match a calculation with all the electrons."}, "notes": ["A Bader charge is not an oxidation state: in a salt it's usually smaller, and in an alloy it also counts how the atoms share the space.", "Our own script averages the atoms' charges, and gives any maximum of the density on a bond between two like atoms of a non-metal or metalloid to those atoms.", "The values leave out spin–orbit coupling.", "The remaining notes are on the crystal's structure and ground state.", "With spin–orbit coupling a gap in r²SCAN is usually too narrow, so it needn't be nearer the real one than the gap without."], "caution": "The crystal's structure or ground state is in some doubt; see the notes after the results.", "values": {"mean_charges_e": {"Bi": 2.05, "Sb": 3.06, "O": -1.28}, "mean_basin_volumes_Å3": {"Bi": 17.7, "Sb": 9.3, "O": 13.9}}, "structure": {"cell": {"a": 5.947, "b": 5.053, "c": 5.757, "beta": 107.1}, "sites": [["Bi", "2a", 0, 0, 0], ["Sb", "2d", 0.5, 0, 0.5], ["O", "4e", 0.1843, 0.1424, 0.3966], ["O", "4e", 0.3788, 0.7223, 0.6926]], "relaxed_in": "r²SCAN", "starting_structure": "a calculated one from the Alexandria database"}, "ground_state": {"method": "r²SCAN", "program": "our DFT code", "energy_above_hull_meV_per_atom": 89, "magnetic_order": "none"}, "notes_on_the_results": {"notes": ["The remaining notes are on the crystal's structure and ground state.", "The crystal lies 89 meV per atom above another structure of this formula, a measured one (COD 1558107) in space group C2/c.", "Without spin–orbit coupling, a wide gap in r²SCAN of an oxide of Bi is typically within about 10% of the measured edge of absorption."]}, "run_times": {"this_property": ["Our DFT code, r²SCAN single point with Bader charges (12 atoms, 252 k-points): 21 s on 4 vCPUs (AMD EPYC)."]}}